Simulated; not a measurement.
{"material": "amorphous Zr₇₇Al₁₂Ti₁₁ oxide", "family": "amorphous high-κ oxides", "design": {"base": "Zr", "second": "Ti", "second_percent": 11, "third": "Al", "third_percent": 12, "fourth": null, "fourth_percent": 0, "nitrogen": 0}, "nominal_atomic_percent": {"Al": 4.08, "O": 65.99, "Ti": 3.74, "Zr": 26.19}, "method": "The learned potential PET-MAD-S 1.6 cooled 6 melts of about 100 atoms (starting temperature 3700 to 4200 K) at 81 to 240 K/ps, with its pressure corrected to DFT's, to 45% of their starting temperature, and then to 300 K in a few ps. r²SCAN+rVV10 then relaxed each glass's atoms and volume at 0 K. Springs kept the hot anions from pairing. So fast a quench leaves more disorder than a real glass has, and the composition may really crystallise or unmix. VASP then calculated the cells in r²SCAN+rVV10 at one k-point, without spin. A learned potential proposes how the ions follow a strain or a field, and directions in which it slides are pinned. That can leave one cell's modulus a fifth too high. The moduli are Voigt's averages, an upper bound. Neighbours are counted within 1.32 times the cation's usual distance to its three nearest anions, and their means are over the cations. The mean bond length averages each kind of bond's median. The formation energy is from the elements' crystals and molecules, with no correction. The electrons' responses are plain r²SCAN's. The spectrum is of independent electrons on a finer mesh, with the empty bands raised by HSE06's shift. Tauc's line is fitted where α is 30,000 to 200,000 per cm, and no gap is given where it ends well below the cells' lowest transitions. The index is at 633 nm, from ε∞ in a finite field, with that spectrum's dispersion.", "check_against_measurements": {"summary": "Against measurements on dense films and bulk glasses of oxides and oxynitrides, this method's mean error, and its root-mean-square error in a change, were: density 1% low and 5% (45 cases); Young's modulus 18% low and 21% (29 cases); index 1% high and 3% (34 cases); dielectric constant κ 3% low and 37% (76 cases); Tauc gap 13% low and 23% (31 cases, and 1 with no value). Over amorphous materials of all sorts, they were 1% high and 2% for 50 bond lengths, and 1% high and 13% for 53 coordination numbers. No formation energy or thermal conductivity was compared.", "properties": {"density": {"bar": "met", "least_change_taken_as_resolved": "12%"}, "Young's modulus": {"bar": "missed, with an error in a change of 21% (23% among films), against a bar of 11% and 64% for predicting no change", "least_change_taken_as_resolved": "26%"}, "refractive index": {"bar": "missed, with an error in a change of 4.1% among films, against a bar of 3.5% and 19% for predicting no change", "least_change_taken_as_resolved": "7%"}, "dielectric constant κ": {"bar": "missed, with an error in a change of 37% (45% among films), against a bar of 15% and 90% for predicting no change", "least_change_taken_as_resolved": "57%"}, "Tauc gap": {"bar": "missed, with an error in a change of 23%, against a bar of 9% and 39% for predicting no change", "least_change_taken_as_resolved": "26%"}, "mean bond length": {"bar": "missed, with an error in a change of 2.7% among films, against a bar of 2% and 22% for predicting no change", "least_change_taken_as_resolved": "4%"}, "mean coordination number": {"bar": "missed, with an error in a change of 13% (15% among films), against a bar of 10% and 69% for predicting no change", "least_change_taken_as_resolved": "17%"}}}, "known_limit": "In the comparison with measurements, five of nine films with much La or Zr had a calculated κ of 1.6 to 1.8 times the measured one, though two of LaLuO₃ had a third too little. So a rise in κ that comes from adding either may not be real.", "density_g_per_cm3": {"mean": 5.064, "standard_error": 0.034, "cells": 6}, "youngs_modulus_gpa": {"mean": 138.513, "standard_error": 7.407, "cells": 6}, "refractive_index": {"mean": 2.157, "standard_error": 0.011, "cells": 4}, "static_dielectric_constant": {"mean": 21.556, "standard_error": 1.065, "cells": 4}, "tauc_gap_ev": {"mean": 4.651, "standard_error": 0.105, "cells": 4}, "mean_coordination": {"mean": 6.133, "standard_error": 0.06, "cells": 6}, "mean_bond_length_angstrom": {"mean": 2.084, "standard_error": 0.005, "cells": 6}, "formation_energy_ev_per_atom": {"mean": -3.567, "standard_error": 0.005, "cells": 6}, "neighbours": {"Al": {"O": {"number": 4.542, "median_distance_angstrom": 1.797}}, "O": {"Al": {"number": 0.277, "median_distance_angstrom": 1.797}, "Ti": {"number": 0.299, "median_distance_angstrom": 1.904}, "Zr": {"number": 2.584, "median_distance_angstrom": 2.136}}, "Ti": {"O": {"number": 5.13, "median_distance_angstrom": 1.904}}, "Zr": {"O": {"number": 6.526, "median_distance_angstrom": 2.136}}}, "spectrum": {"note": "Near and below the gap it includes the defect states that so fast a quench leaves.", "photon_energy_ev": [3.7, 4.2, 4.7, 5.2, 5.7, 6.2, 6.7, 7.2, 7.7], "epsilon_2": [0.0, 0.0, 0.041, 0.374, 1.145, 2.496, 3.885, 5.047, 5.563]}, "notes_on_the_results": {"remarks": ["1 of the 6 melts showed Bragg peaks at first, and ended amorphous only when cooled again, faster.", "HSE06's highest filled and lowest empty levels at Γ, which may be a defect's, lie 4.39, 4.63, 4.91, 4.58 eV apart in the cells. It puts the six levels on each side of the gap 1.21 eV further apart, on average, than r²SCAN does.", "Tauc's line is fitted to the cells' mean r²SCAN spectrum of independent electrons, raised by that much, where α is 30,000 to 200,000 cm⁻¹. α first reaches 10,000 cm⁻¹ at 4.90 eV and 100,000 cm⁻¹ at 5.60 eV.", "The cells' own indices are 2.139, 2.190, 2.145, 2.154, and those cells' mean density is 5.079 g/cm³."]}, "run_times": ["melt and quench on the learned potential PET-MAD-S 1.6 (with VASP's single points, to correct its pressure), 6 runs (97 to 100 atoms): 4,218 to 11,556 s each on 4 vCPUs (AMD EPYC, Intel Xeon).", "r²SCAN+rVV10 relaxation in VASP, 6 runs (97 to 100 atoms): 333 to 1,031 s each on 16 vCPUs (AMD EPYC, Intel Xeon).", "r²SCAN response to a field in VASP, 4 runs (97 to 100 atoms): 1,311 to 2,063 s each on 16 vCPUs (AMD EPYC).", "r²SCAN+rVV10 force constants in VASP, 4 runs (97 to 100 atoms): 456 to 852 s each on 16 vCPUs (AMD EPYC, Intel Xeon).", "r²SCAN+rVV10 elastic constants in VASP, 6 runs (97 to 100 atoms): 787 to 1,292 s each on 16 vCPUs (AMD EPYC, Intel Xeon).", "HSE06 levels in VASP, 4 runs (97 to 100 atoms): 191 to 295 s each on 16 vCPUs (AMD EPYC, Intel Xeon).", "r²SCAN optical spectrum in VASP, 4 runs (97 to 100 atoms): 768 to 1,316 s each on 16 vCPUs (AMD EPYC)."]}